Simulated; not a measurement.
{"formula": "Cu2CdSnS4", "space_group": "Pmn2_1", "property": "point defect", "of": {"defect": "Cd vacancy"}, "method": {"name": "HSE06 supercell at one k-point, with the atoms held where r²SCAN left them after a search in PBEsol, and corrected for its size", "program": "VASP 6.6.1, with our DFT code for the band gap and the permittivities, our DFT code for the step to the valence-band top, and pydefect 0.10.1 for the correction", "known_error": "This sort of defect wasn't checked systematically, but donors' levels deeper than 0.1 eV were 0.3 eV from measured ones on average, and anion vacancies' 0.5 eV. Any check of this hybrid's levels against measurement, here or in the notes, used r²SCAN's step from the supercell's highest filled level to the valence-band top. None was repeated with the hybrid's own step, which is used here. That step is calculated in our DFT code, and is taken to be the same in VASP."}, "notes": ["Charges from +2 to −2 were calculated, in a supercell of 64 atoms whose images lie 12.2 Å apart. There, at one mean-value k-point, away from Γ, VASP relaxed 21 defect structures with PBEsol, and then, with r²SCAN, the best at each charge that the defect held. A relaxation stops, often at its first step in the second functional, once it is predicted to gain under 4 meV more in the first or 8 meV in the second, and that gain is counted. One that runs out of steps may have up to 50 meV left. The size correction (after Kumagai and Oba) uses a static permittivity of 10.8 to 11.8 by axis, from our DFT code's perturbation theory with r²SCAN. That functional gives this crystal a direct gap of only 0.33 eV, so the permittivity is a rough one, from a coarse k-mesh that avoids the points of high symmetry.", "At a charge of 0 or above, the vacancy's holes can bond the anions around it in many ways. So further starting structures brought those anions together, or moved one towards the empty site. The most promising new structures, if any, were also relaxed in r²SCAN, and count where it finds them clearly lower. A still lower one isn't ruled out.", "The remaining notes are on the crystal's structure and ground state.", "r²SCAN puts Cu's and Ag's filled d levels too high, so such a compound's gap is typically 0.6 to 1.1 eV too narrow, and can close."], "caution": "Some of these results are doubtful; see the notes after them.", "structure": {"cell": {"a": 7.853, "b": 6.719, "c": 6.43}, "sites": [["Cu", "4b", 0.2504, 0.1677, 0], ["Cd", "2a", 0, 0.3335, 0.5015], ["Sn", "2a", 0, 0.6737, 0.9994], ["S", "2a", 0, 0.3235, 0.8981], ["S", "2a", 0, 0.6951, 0.3787], ["S", "4b", 0.257, 0.1477, 0.3573]], "relaxed_in": "r²SCAN", "starting_structure": "a guess, made by putting other elements into a known structure and scaling its cell"}, "values": {"host_band_gap_eV": 1.13, "stable_charges": [0, -1, -2], "further_charges_may_be_stable": true, "transition_levels": [{"charges": "0/-1", "above_valence_band_eV": null, "below_conduction_band_eV": null}, {"charges": "-1/-2", "above_valence_band_eV": null, "below_conduction_band_eV": null}]}, "ground_state": {"method": "r²SCAN", "program": "our DFT code", "energy_above_hull_meV_per_atom": 9, "magnetic_order": "none"}, "notes_on_the_results": {"notes": ["VASP then ran HSE06 on three of the defect's structures and on the perfect cell, with the atoms held. Those are the states that were stable in r²SCAN or might become so, and the hybrid hasn't tested any other charge. The valence-band top is the perfect cell's highest level, moved by HSE06's own step from its k-point to the true top, and the gap of 1.1 eV is HSE06's by our DFT code. These values leave out spin–orbit coupling, which narrows the ground state's gap by 0.02 eV. The step from the perfect cell's highest filled level to the valence-band top is 0.16 eV, by two HSE06 runs in our DFT code on r²SCAN's structures: the perfect supercell at its one k-point, and the crystal's own cell on a k-mesh. Having only one k-point shifts that level, usually downwards through the exact exchange, and counting the step from it cancels that error.", "A carrier is widely spread in the hybrid. In so small a cell its exchange with itself and the size correction then make its level too deep, so that isn't settled. In our tests such acceptors came out 0.15 to 0.35 eV deeper than measured.", "As the Fermi level rises through the gap, the defect's charge goes from 0 to −1, then −2. (0/−1) isn't settled: at a charge of 0, a further hole may well be held like the one before it, but this method can't show by how much. It isn't known whether the defect can turn positive.", "At a charge of −2, its 4 nearest S (at first 2.55 Å away) move about 0.15 Å inwards. At a charge of −1, with one unpaired electron and 32% of the atoms' spin on one S and four Cu, its 4 nearest S (at first 2.55 Å away) move about 0.1 Å inwards.", "At a charge of −1 a carrier has a wide orbital, which in so small a cell gains up to 0.10 eV too much by exchange with itself, so it may be bound that much less.", "These further numbers aren't settled. By HSE06's own states, at 0, −1 and −2, (0/−1) lies 0.10 eV inside the valence band. The energy of so spread a hole depends on the cell. At its one k-point, the perfect crystal's highest filled level lies 0.16 eV below the valence-band top, and the hole gains up to 0.10 eV by exchange with itself.", "The study in r²SCAN has these doubts, which the hybrid hasn't tested. With the Fermi level at the conduction-band bottom, Cu on Cd's site and a distant vacancy of Cu together cost 0.6 eV less, so there this vacancy may turn into such a pair.", "Another form of this crystal is 3 meV per atom lower, so this one may be unstable to a distortion that this supercell can't hold.", "Separate calculations, on this crystal or similar ones, suggest that, at a charge of 0 or −1, the vacancy may have a lower structure than this search found, in which an atom of another element has left its own site for the empty one. So the values that this is estimated to change most aren't given, and others may be off by some tenths of an eV. The other values and notes are for the structures that were found, which may persist behind a barrier that wasn't calculated."]}, "run_times": {"this_property": ["Our DFT code, r²SCAN single point (16 atoms, 36 k-points): 21 s on 4 vCPUs (Intel Xeon).", "Our DFT code, HSE06 single point with band energies (16 atoms, 54 k-points, bands at 1 k-point): 5.2 min on 16 vCPUs (Intel Xeon).", "Our DFT code, r²SCAN single point with band energies (16 atoms, 64 k-points, bands at 4 k-points): 25 s on 4 vCPUs (Intel Xeon).", "Our DFT code, r²SCAN DFPT permittivity and Born charges with their ground state (16 atoms, 36 k-points): 6.5 min on 16 vCPUs (Intel Xeon).", "Our DFT code, r²SCAN DFPT Γ-point phonons with their ground state (16 atoms, 36 k-points): 57 min on 16 vCPUs (Intel Xeon).", "pydefect, finite-size charge corrections, 15 runs: 2 to 3 s each on 4 vCPUs, summing to 32 s.", "Our DFT code, HSE06 single point of the perfect supercell for the step to the valence-band top (64 atoms, 1 k-point): 69 s on 16 vCPUs (Intel Xeon).", "Our DFT code, HSE06 single point with band edges for the step to the valence-band top (16 atoms, 64 k-points): 74 s on 16 vCPUs (Intel Xeon).", "Its runs, timed or not, include those on the perfect crystal, and the semilocal search for the defect's structures."]}}